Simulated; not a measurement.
{"step": "Al(N(CH3)2)2* → Al(N(CH3)2)* + N(CH3)2*", "face": "Al₃Ta(110)", "about": "Part of a network of reactions for the thermal atomic layer deposition of Al3Ta on itself. The slab was cut from the crystal at rev-vdW-DF2's lattice (a = 3.846, c = 8.550 Å), and is 8.1 Å thick, with its lowest 57% of atoms held and Al outermost. In rev-vdW-DF2 it had the lowest surface energy of 23 endings of 9 low-index faces that aren't polar, each in its smallest cell, at chemical potentials midway between those of the film's equilibria with its two neighbouring solids. In rev-vdW-DF2's tests of this slab with Cl, CO and an adatom, a finer k-mesh than the energies' moved an energy of adsorption by up to 0.01 eV (0.7%), a wider cell (where the site was the same) by 0.01 eV (0.6%), and more held layers by 0.04 eV (2.3%), where the percentages are of those energies' mean size.", "method": "Plane-wave PAW DFT in our DFT code. rev-vdW-DF2 made the structures and vibrations, from starts that learned potentials proposed, and r²SCAN+rVV10, optB88-vdW and RPBE are single points on those structures. optB88-vdW is close kin to rev-vdW-DF2, so their agreement shows little, and RPBE has no dispersion, so it binds large fragments too weakly. A star marks what is adsorbed. Each fragment is alone in its cell on a clean face, where a film that grows is crowded and rough. Energies are electronic, with no zero-point energy unless they say so. The slab is Al66Ta18, with its lowest 48 atoms held, in a cell of 1.40 nm² by 25 Å, with a dipole correction. Its k-mesh is 2×2 shifted for structures and 3×3 for energies, which are extrapolated from a Gaussian smearing of 0.2 eV. Each energy had a search for lower electronic states. rev-vdW-DF2's also tested for a magnet, and the other methods have spin only where it found one. Wavenumbers are with the slab held still, so by the reduced mass the stretch of a bond to one of its atoms is too low, by up to about half where that atom is much the lighter. Reactants and products are each at their lowest found, and apart, from runs that aren't among those timed here. Atoms count as bonded within 1.22 times the sum of their covalent radii plus 0.1 Å, and hollows of different stacking aren't told apart.", "search": "The learned potential PET-MAD began 18 scans and 40 guesses with the bonds half made, and refined the lowest, which it also tried at 24 other places. Another learned potential climbed from 32 copies of the lowest tops. DFT tried 3 of the lowest paths, and a lower one may exist. Moves between sites and conformers are taken to be faster than the step. One calculator jumped between all these structures, which is the likely cause of any warning on its trajectory's energy.", "known_errors": ["Against 15 barriers of small molecules on Ru, Rh, Ir and NiAl, derived from measurements (three are those of functionals that match molecular beams, one of them RPBE), the mean absolute error was 0.41 eV (46% of the mean size) in rev-vdW-DF2, 0.50 (55%) in r²SCAN+rVV10, 0.35 (39%) in optB88-vdW and 0.16 (18%) in RPBE. On average rev-vdW-DF2 put the 7 from the gas 0.56 eV (77%) too low, the 5 splittings on the surface 0.29 eV (31%) too low and the 3 recombinations 0.28 eV (22%) too high. In rev-vdW-DF2, 29 differences between them of over 0.2 eV (0.87 on average) were 58% off, and 86% had the right sign. So rev-vdW-DF2 missed our pass mark (0.2 eV and 25%, with differences under 50% off and 85% right in sign). RPBE met it. Trends between faces are barely tested. No measured case had a halogen, a precursor or a large ligand, or was on Mo or a silicide.", "In all 26 whole reactions that were checked against tabulated enthalpies (of metal halides, carbonyls and RuO₄), all four methods put the way from the gaseous precursor to the film too far uphill, by a mean 1.6 to 1.9 eV a molecule (47% to 57% of the mean size). Their spread doesn't show this error, and how it's shared among the steps is unknown.", "A random 162 steps were searched again on PET-MAD alone, about three times as hard and from another seed. In rev-vdW-DF2 its top was over 0.1 eV lower (about 14% of a typical barrier) in 24, and that much higher in 11. Only 10 of the lower ones were converged saddles that lead to the products, and those were at most 0.5 eV lower.", "As a test of the program alone, VASP made r²SCAN+rVV10 single points on the same structures for 1099 steps of smaller fragments without spin. Its barriers differed from our DFT code's by a mean 0.004 eV (0.6% of their mean size), and by at most 0.03."], "outcome": "The top is a saddle that was converged on DFT's forces, with a negative curvature along its mode. DFT relaxations from its two sides gave the structures before and after it. Those could stop at 0.05 eV/Å, so either may be a shelf and no true minimum.", "top_above_the_reactants_eV": {"rev-vdW-DF2": 1.03, "r²SCAN+rVV10": 1.17, "optB88-vdW": 1.02, "RPBE": 1.03, "range": "0.15 eV, 14% of their mean size (0.15 eV without RPBE)"}, "reaction_energy_eV": {"rev-vdW-DF2": 0.5, "r²SCAN+rVV10": 0.61, "optB88-vdW": 0.5, "RPBE": 0.5, "range": "0.11 eV, 21% of their mean size (0.11 eV without RPBE)", "signs": "agree"}, "rates": {"about": "By transition-state theory, at kT/h over the highest in free energy of the top and the two sides, with no tunnelling, diffusion or count of equivalent paths. Where two fragments meet, a constant is per site, and is to be multiplied by both coverages. The adsorbate's atoms vibrate harmonically on a rigid slab, with imaginary modes and those under 50 cm⁻¹ raised to that, which understates the entropy of what is loosely bound.", "°C": [200, 300, 400], "forward": {"rev-vdW-DF2_zero_point_change_to_the_top_eV": -0.05, "rev-vdW-DF2_prefactor_over_the_top_at_300_°C_per_s": "1.2e+13", "log10_rate_constant_per_s": {"rev-vdW-DF2": [2.6, 4.4, 5.8], "r²SCAN+rVV10": [1.1, 3.2, 4.7], "optB88-vdW": [2.7, 4.6, 5.9], "RPBE": [2.5, 4.4, 5.7], "range": [1.6, 1.4, 1.2], "range_without_RPBE": [1.6, 1.4, 1.2]}}, "backward": {"rev-vdW-DF2_zero_point_change_to_the_top_eV": -0.05, "rev-vdW-DF2_prefactor_over_the_top_at_300_°C_per_s": "2.2e+13", "log10_rate_constant_per_s": {"rev-vdW-DF2": [8.1, 9.1, 9.7], "r²SCAN+rVV10": [7.8, 8.8, 9.5], "optB88-vdW": [8.3, 9.2, 9.8], "RPBE": [8.1, 9.0, 9.7], "range": [0.5, 0.4, 0.3], "range_without_RPBE": [0.5, 0.4, 0.3]}}}, "in_rev-vdW-DF2": {"apart": {"Al(N(CH3)2)2*": "Al to 4 Al and 1 Ta; N to 1 Al (×2)", "Al(N(CH3)2)*": "Al to 4 Al and 1 Ta; N to 1 Al", "N(CH3)2*": "N to 2 Al"}, "along_the_path": {"before": {"eV_against_the_top_on_the_structures_mesh": -1.08, "parting_Al1–N6_Å": 1.95, "bonded": "Al to 4 Al and 1 Ta; N to 1 Al (×2)"}, "top": {"eV_against_the_top_on_the_structures_mesh": 0.0, "parting_Al1–N6_Å": 3.03, "bonded": "Al to 4 Al and 1 Ta; N to 1 Al (×2)"}, "after": {"eV_against_the_top_on_the_structures_mesh": -0.59, "parting_Al1–N6_Å": 3.84, "bonded": "Al to 4 Al and 1 Ta; N to 2 Al; N to 1 Al"}}, "at_the_top": {"bonds_to_the_slab_Å": {"Al1–Al(s)": [2.5, 2.74, 2.88, 3.1], "Al1–Ta(s)": [2.63], "N6–Al(s)": [1.88], "N15–Al(s)": [2.11]}, "own_bonds_Å": {"C2–N6": 1.46, "N6–C7": 1.45, "Al1–N15": 1.96, "C11–N15": 1.48, "N15–C16": 1.48}, "bader_charge_e": -1.02, "bader_charges_e": {"Al1": 0.68, "C2": 0.33, "N6": -1.38, "C7": 0.33, "C11": 0.28, "N15": -1.49, "C16": 0.3}, "work_function_eV": {"clean": 4.01, "with_it": 3.52}, "d_band_centre_of_the_bonded_atoms_when_clean_eV": 0.47, "largest_move_of_a_slab_atom_Å": 0.39, "wavenumbers_cm-1": "186i 58 80 87 107 111 129 178 201 207 221 230 248 253 257 265 274 344 403 478 515 883 932 1018 1042 1067 1073 1093 1107 1133 1144 1202 1223 1381 1382 1403 1406 1408 1414 1421 1433 1435 1437 1451 1458 2812 2848 2859 2884 2887 2892 2948 2950 2953 2957 2969 2983", "structure_Å": "Al1 0.00 0.00 1.22; C2 2.37 -2.73 2.89; H3 1.57 -2.61 3.65; H4 3.32 -2.89 3.44; H5 2.16 -3.65 2.32; N6 2.46 -1.59 2.00; C7 2.90 -0.40 2.70; H8 2.96 0.46 2.01; H9 3.91 -0.54 3.14; H10 2.23 -0.13 3.54; C11 -1.91 1.47 2.83; H12 -1.75 0.98 3.81; H13 -2.39 2.45 2.99; H14 -2.60 0.84 2.25; N15 -0.63 1.62 2.11; C16 0.30 2.39 2.96; H17 0.45 1.89 3.93; H18 -0.09 3.41 3.14; H19 1.29 2.49 2.47; Ta(s) 0.67 0.29 -1.31; Al(s) -2.07 0.22 -1.07; Al(s) 1.98 -1.82 0.19; Al(s) -0.76 2.40 0.15; Al(s) -0.87 -2.14 0.26"}}, "run_times": ["a search for a fragment's poses with the learned potential PET-MAD (103 atoms): 866 s on 16 vCPUs (AMD EPYC).", "a search for a step's saddles with the learned potential PET-MAD (103 atoms): 1,206 s on 16 vCPUs (AMD EPYC).", "rev-vdW-DF2 search for a saddle and its ends in our DFT code, with the learned potential PET-MAD choosing the steps (103 atoms): 774 s on 16 vCPUs (AMD EPYC).", "rev-vdW-DF2 relaxation of a slab in our DFT code (84 atoms): 35 s on 16 vCPUs (AMD EPYC).", "rev-vdW-DF2 single point on a slab in our DFT code, with a search for lower electronic states, 3 runs (84 to 103 atoms): 18 to 703 s each on 16 vCPUs (AMD EPYC, Intel Xeon).", "r²SCAN+rVV10 single point on a slab in our DFT code, with a search for lower electronic states, 2 runs (84 to 103 atoms): 126 to 328 s each on 16 vCPUs (AMD EPYC, Intel Xeon).", "optB88-vdW single point on a slab in our DFT code, with a search for lower electronic states, 2 runs (84 to 103 atoms): 29 to 45 s each on 16 vCPUs (AMD EPYC).", "RPBE single point on a slab in our DFT code, with a search for lower electronic states, 2 runs (84 to 103 atoms): 28 to 66 s each on 16 vCPUs (AMD EPYC).", "searches for saddles and their ends with a learned potential, and not DFT (103 atoms): 24 s on one shared H100.", "rev-vdW-DF2 force constants of an adsorbate by finite differences in our DFT code, 4 runs (103 atoms): 655 to 1,156 s each on 16 vCPUs (Intel Xeon)."]}